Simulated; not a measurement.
{"formula": "La4Cu2Ag5", "space_group": "P2/m", "property": "Bader charges", "method": {"name": "r²SCAN, with Bader's analysis of the density", "program": "our DFT code", "known_error": "In our tests on over 100 crystals, our DFT code's and VASP's mean charges of an element differed by 0.01 e in the median, and by about 0.3 e at most, in perchlorates, where our DFT code's match a calculation with all the electrons."}, "notes": ["Sites are numbered by element in the order of the structure's list, and are given only where an element's atoms differ by 0.05 e or more.", "A Bader charge is not an oxidation state: in a salt it's usually smaller, and in an alloy it also counts how the atoms share the space.", "Our own script averages the atoms' charges, and gives any maximum of the density on a bond between two like atoms of a non-metal or metalloid to those atoms.", "Electrons between the atoms, as in an electride, count as an atom's unless the density has a maximum there."], "structure": {"cell": {"a": 7.56, "b": 4.088, "c": 8.775, "beta": 90.01}, "sites": [["La", "2m", 0.2503, 0, 0.6146], ["La", "2m", 0.2853, 0, 0.1449], ["Cu", "2n", 0.4331, 0.5, 0.3754], ["Ag", "1b", 0, 0.5, 0], ["Ag", "2n", 0.0801, 0.5, 0.3537], ["Ag", "2n", 0.3672, 0.5, 0.8764]], "relaxed_in": "r²SCAN", "starting_structure": "a calculated one from the Alexandria database"}, "values": {"mean_charges_e": {"La": 1.44, "Cu": -0.74, "Ag": -0.85}, "charges_of_unlike_sites_e": {"Ag1": -0.68, "Ag2": -0.9, "Ag3": -0.89}, "mean_basin_volumes_Å3": {"La": 24.0, "Cu": 19.9, "Ag": 27.1}}, "ground_state": {"method": "r²SCAN", "program": "our DFT code", "energy_above_hull_meV_per_atom": 56, "magnetic_order": "none"}, "run_times": {"this_property": ["Our DFT code, r²SCAN single point with Bader charges (11 atoms, 336 k-points): 28 s on 16 vCPUs (AMD EPYC)."]}}